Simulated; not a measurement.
{"title": "Co-reactant's ligand exchange, on α-cristobalite SiO₂(101) with 4.9 single silanols per nm²: first SiH₂(NEt₂)₂ binds at O–H and loses NEt₂ as HNEt₂; and in this step H₂O₂ replaces the grafted group's NEt₂ with OOH, releasing HNEt₂", "sort": "co-reactant's ligand exchange", "process": "Steps of this sort occur in a co-reactant's half-cycle of atomic layer deposition. These molecules and this surface are one of many combinations that were calculated for comparison, and need not be a working process.", "equation": "O–SiH₂(NEt₂)* + H₂O₂ → O–SiH₂(OOH)* + HNEt₂", "notation": "A star marks what is bound to the surface. The atoms before a grafted atom count the surface's hydrogens that its ligands have taken, and it may be bonded to more. NEt₂ is diethylamido.", "surface": "α-cristobalite SiO₂(101) with 4.9 single silanols per nm², carrying the product of O–H* + SiH₂(NEt₂)₂ → O–SiH₂(NEt₂)* + HNEt₂. Its Si atom is bonded to one O of the face's own", "molecules": ["SiH₂(NEt₂)₂, bis(diethylamino)silane (BDEAS)", "H₂O₂, hydrogen peroxide", "HNEt₂, diethylamine"], "series": [{"series": "on α-cristobalite SiO₂(101) with 4.9 single silanols per nm²: first SiH₂L₂ binds at O–H and loses L as HL; and in this step H₂O₂ replaces the grafted group's L with OOH, releasing HL", "what_changes": "the ligand L", "here": "NEt₂"}, {"series": "on α-cristobalite SiO₂(101) with 4.9 single silanols per nm²: first SiH₂(NEt₂)₂ binds at O–H and loses NEt₂ as HNEt₂; and in this step HY replaces the grafted group's NEt₂ with Y, releasing HNEt₂", "what_changes": "the molecule HY", "here": "H₂O₂"}], "method": {"slab": "The slab was cut from the bulk crystal, with two sheets of tetrahedra. Its lowest layers are held at the bulk's places, and their cut bonds are capped with H. Its top was annealed with the learned potential PET-MAD-S 1.6, and r²SCAN+rVV10 then chose among several forms. The cell has r²SCAN+rVV10's own lattice constants. For this record DFT relaxed all but the 40 held atoms of the slab's 129 (Si₃₃C₄H₂₇NO₆₄), in a periodic cell of 12.86 by 12.86 Å at 99° (1.63 nm²) that is 27.5 Å high. Any DFT that went into making the slab beforehand, as for its lattice constants, was done in our DFT code, another plane-wave PAW code.", "dft": "Plane-wave PAW DFT in VASP 6.6.1, with a cutoff of 500 eV, the Γ point alone, Gaussian smearing of 0.01 eV and a dipole correction. Each gas is one molecule in a box, at the same cutoff. The PAW datasets are VASP's C_GW_new, H_GW, N_GW_new, O_GW_new and Si, whose projectors are applied in real space on slabs. Structures were converged on r²SCAN+rVV10's own forces, to 0.03 eV/Å unless a doubt says otherwise, by our optimiser, in which a learned potential only chooses the next point. Each energy is then a single point from a fresh start, with its total moment held at a whole number. Where a closed shell on a slab had orbitals that polarise easily, or a narrow gap, a start with opposed moments was tried too, and a triplet if that won, if the gap was narrow or, in r²SCAN+rVV10, if one atom had filled and empty levels close together. A molecule with a small gap was tried at other total moments. Other methods began from r²SCAN+rVV10's moments, and on a slab kept an open shell's total. The lowest state is given, and that search can miss a lower one. The values in HSE06-D3(BJ), rev-vdW-DF2 and RPBE are such single points on r²SCAN+rVV10's structures, and not those methods' own minima or saddles. RPBE has no dispersion term, so can put a state that dispersion binds, as it does a large adsorbed molecule, far too high. Short launches in RPBE start each run, seed its spins, and print the charges of r²SCAN+rVV10's orbitals, which they then hold still. Their energies and forces, of which VASP can warn, aren't used.", "search": "Paths were searched with the potential PET-MAD (PET-MAD-S 1.6, learned from r²SCAN without spin), with D3(BJ) added. From 3 choices of reacting atoms it relaxed 217 poses with the bonds half made, tried to climb from 32 of them to saddles, and drove the bonds from 20 other starts, and found 43 paths, repeats included. The choices were of these sorts: at the grafted Si, with the molecule's hydrogen going straight to the NEt₂; at the grafted Si, with the molecule's proton passed on by an OH bonded to one Si. A second learned potential made 162 further searches for saddles and relaxed 200 poses of the adsorbed gas. The path that is given began as the second potential's proposal. 9 of the lowest paths were then tried in DFT. The record gives one that runs downhill from the gas if there is one, and otherwise the lowest, preferring those without side reactions. Each saddle has a negative curvature in DFT, and was followed down on both sides. A lower path, or another reaction altogether, may exist. Any barrier between the gas and the path's start wasn't searched for in DFT.", "clusters": "A value “on a cluster” is the slab's in HSE06-D3(BJ), plus the named method's less HSE06-D3(BJ)'s on C4H19NO4Si2, which is cut from each structure around the reacting atoms, with H on its 4 cut bonds. A gas is its own cluster. Those runs are PySCF's, all-electron and scalar-relativistic (X2C), with density fitting and no counterpoise correction. The functionals are in x2c-TZVPPall with added diffuse functions, and the VV10 and rVV10 terms are evaluated on densities that were converged without them. CCSD(T) is on restricted Hartree–Fock orbitals in x2c-TZVPPall, with a frozen core, and without the empty natural orbitals that MP2 and HSE06 hardly fill. MP2 adds those orbitals and the step to x2c-QZVPPall with diffuse functions, without extrapolating. Whatever the cluster leaves out, such as most of a molecule's binding by dispersion, stays the hybrid's. As a test of the cut, the change from r²SCAN+rVV10 to HSE06-D3(BJ) in the reaction energy differs by 0.04 eV between cluster and slab, or 11% of that value. In six other cases, ωB97M-V's values on a cluster lay a mean 0.07 eV (6%) from its values on the whole slab in our DFT code, mostly binding more, and 0.19 eV (25%) for one adsorption.", "zero_point_terms": "They are harmonic, from the vibrations of 18 atoms at and around the reacting bonds, with all the others held. Each is for r²SCAN+rVV10's own states, and needn't suit a method whose value is between others. None is given for a value whose free molecule isn't wholly among those atoms. DFT's are from central differences of 0.03 Å, which soften the turning of an X–H, so that a free H₂'s or HF's reads up to about 200i cm⁻¹. "}, "known_errors": ["This sort of step missed our check against measurements. Against 4 measured apparent activation energies, of silanes with silica's OH and of water with Al–CH₃, with zero-point terms added, r²SCAN+rVV10 was off by 0.27 eV on average (31% of their mean size), and too low in 2. On the same structures the error was 0.26 eV (30%) in HSE06-D3(BJ), 0.28 eV (33%) in rev-vdW-DF2, 0.48 eV (56%) in RPBE. Of 5 differences over 0.3 eV between those cases, r²SCAN+rVV10 had the right sign in 3, and was off by 0.45 eV (55%) on average. One reference was measured in supercritical CO₂, and one is our slope through two measured rates. No barrier of a metal precursor, or on a nitride, was checked. As a rough test of energies, one molecule's ligand exchanges in r²SCAN+rVV10 released this share of a whole cycle's measured heat, which includes the film's condensation: 72% for Al₂O₃. These checks, and any counts of repeated searches, are from calculations in our DFT code, another code. On our DFT code's structures for 81 cases, VASP's barriers and energies differed from that code's by a mean 0.016 eV in r²SCAN+rVV10 (1.4% of their mean size), by 0.009 eV or less in HSE06-D3(BJ) and RPBE (under 1%), and by 0.031 eV in rev-vdW-DF2 (3%). In the 38 quickest of 64 cases that were repeated whole, r²SCAN+rVV10's values differed by a median 0.013 eV (1%). But three of those searches ended with another path or site, and had values up to fourfold, or 1.5 eV, apart.", "In 97 random steps of this kind, searched with one potential, a second search with twice the tries found a path more than 0.1 eV lower, or one with no barrier, in 16, where barriers averaged 0.9 eV. Three slower ones hadn't ended, and neither search can find a mechanism that wasn't among its routes.", "In our DFT code, a finer k-mesh moved barriers and reaction energies by under 0.01 eV on average (under 1%), and by 0.17 eV at most.", "Energies are electronic ones, extrapolated to no smearing, with no zero-point, thermal or entropy terms and no spin–orbit coupling. They hold for this slab and coverage, and the slab's size wasn't varied for this case."], "doubts": ["Some of these results are doubtful; see the notes after them."], "reacting_bonds": {"site_and_mechanism": "at the grafted Si, with the molecule's proton passed on by an OH bonded to one Si", "bonds_to_form": ["Si112–O130", "H132–O98", "H102–N117"], "bonds_to_break": ["O130–H132", "O98–H102"], "bonds_free_to_break_or_stay": ["Si112–N117"]}, "outcome": "4 saddles were found on the path. The path's largest rise is from the path's end to the products apart.", "values": [{"quantity": "barrier", "definition": "The energy of saddle 1 less that of the adsorbed complex. It's the path's largest rise from a minimum to a later saddle. The path itself starts 0.43 eV above the latter, and no barrier between those two was calculated. In HSE06-D3(BJ), another of the path's saddles or minima gives a larger value, which is the one given.", "eV": {"r²SCAN+rVV10": 0.45, "CCSD(T) on a cluster": null, "HSE06-D3(BJ)": 0.62, "rev-vdW-DF2": 0.46, "RPBE": 0.73, "ωB97M-V on a cluster": null}, "agreement": "The slab's 3 methods with dispersion span 0.17 eV, or 38% of r²SCAN+rVV10's value.", "zero_point_term_to_add_eV": {"r²SCAN+rVV10": -0.07}}, {"quantity": "saddle's energy from the gas", "definition": "The energy of saddle 1 less that of the reactants apart. It's negative where the saddle lies below the gas's level. In HSE06-D3(BJ), another of the path's saddles or minima gives a larger value, which is the one given.", "eV": {"r²SCAN+rVV10": -0.33, "CCSD(T) on a cluster": -0.14, "HSE06-D3(BJ)": -0.11, "rev-vdW-DF2": -0.24, "RPBE": 0.5, "ωB97M-V on a cluster": -0.15}, "agreement": "The slab's 3 methods with dispersion agree on the sign, and span 0.22 eV, or 67% of r²SCAN+rVV10's value. RPBE, without dispersion, has the opposite sign to r²SCAN+rVV10.", "zero_point_term_to_add_eV": {"r²SCAN+rVV10": 0.01}}, {"quantity": "reverse barrier", "definition": "The energy of saddle 1 less that of the path's end. It's the largest such rise on the way back from the path's end. In HSE06-D3(BJ), another of the path's saddles or minima gives a larger value, which is the one given.", "eV": {"r²SCAN+rVV10": 0.8, "CCSD(T) on a cluster": 0.9, "HSE06-D3(BJ)": 0.91, "rev-vdW-DF2": 0.8, "RPBE": 1.15, "ωB97M-V on a cluster": 0.88}, "agreement": "The slab's 3 methods with dispersion span 0.11 eV, or 14% of r²SCAN+rVV10's value.", "zero_point_term_to_add_eV": {"r²SCAN+rVV10": -0.08}}, {"quantity": "largest rise", "definition": "Each method's own largest rise from one state to a later one, between the reactants and the products, among the states that it calculated. In r²SCAN+rVV10 it's from the path's end to the products apart.", "eV": {"r²SCAN+rVV10": 0.82, "CCSD(T) on a cluster": 0.76, "HSE06-D3(BJ)": 0.8, "rev-vdW-DF2": 0.82, "RPBE": 0.73, "ωB97M-V on a cluster": 0.75}, "agreement": "The slab's 3 methods with dispersion span 0.02 eV, or 2% of r²SCAN+rVV10's value."}, {"quantity": "adsorption energy", "definition": "The energy of the adsorbed complex less that of the reactants apart. It's negative where the gas binds, before it reacts. Only places near the reacting sites were searched.", "eV": {"r²SCAN+rVV10": -0.78, "CCSD(T) on a cluster": null, "HSE06-D3(BJ)": -0.73, "rev-vdW-DF2": -0.7, "RPBE": -0.23, "ωB97M-V on a cluster": null}, "agreement": "The slab's 3 methods with dispersion agree on the sign, and span 0.08 eV, or 10% of r²SCAN+rVV10's value. RPBE, without dispersion, has the same sign as r²SCAN+rVV10.", "zero_point_term_to_add_eV": {"r²SCAN+rVV10": 0.08}}, {"quantity": "reaction energy", "definition": "The energy of the products apart less that of the reactants apart. It's negative where the step releases energy. The surface after was relaxed from this path's end, and may not be in its lowest form.", "eV": {"r²SCAN+rVV10": -0.31, "CCSD(T) on a cluster": -0.28, "HSE06-D3(BJ)": -0.22, "rev-vdW-DF2": -0.23, "RPBE": -0.6, "ωB97M-V on a cluster": -0.27}, "agreement": "The slab's 3 methods with dispersion agree on the sign, and span 0.09 eV, or 29% of r²SCAN+rVV10's value. RPBE, without dispersion, has the same sign as r²SCAN+rVV10."}, {"quantity": "reaction energy to the lowest product found", "definition": "The same equation's energy, to the lowest product of a separate search over sites and conformers, which a learned potential proposed and DFT relaxed. No path to that product was calculated. This case's series take this value. Its route or site, before it relaxed: at the grafted Si, with the molecule's hydrogen going straight to the NEt₂. In it Si112 is bonded to H113, H114, O105 and O130; O130 is bonded to O131 and Si112.", "eV": {"r²SCAN+rVV10": -0.43, "HSE06-D3(BJ)": -0.33, "rev-vdW-DF2": -0.35, "RPBE": -0.78}, "agreement": "The slab's 3 methods with dispersion agree on the sign, and span 0.10 eV, or 23% of r²SCAN+rVV10's value. RPBE, without dispersion, has the same sign as r²SCAN+rVV10."}, {"quantity": "reaction energy before anything leaves", "definition": "The energy of the path's end less that of the reactants apart.", "eV": {"r²SCAN+rVV10": -1.13, "CCSD(T) on a cluster": -1.04, "HSE06-D3(BJ)": -1.03, "rev-vdW-DF2": -1.04, "RPBE": -0.66, "ωB97M-V on a cluster": -1.03}, "agreement": "The slab's 3 methods with dispersion agree on the sign, and span 0.10 eV, or 9% of r²SCAN+rVV10's value. RPBE, without dispersion, has the same sign as r²SCAN+rVV10.", "zero_point_term_to_add_eV": {"r²SCAN+rVV10": 0.09}}, {"quantity": "desorption energy of what leaves", "definition": "The energy of the products apart less that of the path's end. It includes the surface's relaxation afterwards, and no barrier to it was searched for.", "eV": {"r²SCAN+rVV10": 0.82, "CCSD(T) on a cluster": 0.76, "HSE06-D3(BJ)": 0.8, "rev-vdW-DF2": 0.82, "RPBE": 0.06, "ωB97M-V on a cluster": 0.75}, "agreement": "The slab's 3 methods with dispersion agree on the sign, and span 0.02 eV, or 2% of r²SCAN+rVV10's value. RPBE, without dispersion, has the same sign as r²SCAN+rVV10."}], "rate_constants": {"about": "log₁₀ of rates in s⁻¹ over one saddle at one site, by harmonic transition-state theory. Each takes its method's energies, and r²SCAN+rVV10's quantum vibrations of the atoms that the zero-point terms cover, with those under 50 cm⁻¹ raised to that. The spread is that of the methods with dispersion. It isn't the whole error, since tunnelling, other paths, anharmonic motion and the other atoms' entropy are left out. None is given where a barrier is too low for the theory, or from a molecule that the method binds by under 3kT. They haven't been checked against measurements, and aren't rates of growth or etching.", "tables": [{"of": "From the gas over saddle 1. It's for a free site and an ideal gas at 1 Torr, and holds while adsorbed molecules mostly desorb again. None is given where they would mostly fill the site.", "rates": [{"celsius": 100, "log10_per_second": {"r²SCAN+rVV10": null, "CCSD(T) on a cluster": 3.0, "HSE06-D3(BJ)": 3.0, "rev-vdW-DF2": 4.4, "RPBE": -5.6, "ωB97M-V on a cluster": 3.2}}, {"celsius": 200, "log10_per_second": {"r²SCAN+rVV10": 4.7, "CCSD(T) on a cluster": 2.7, "HSE06-D3(BJ)": 2.7, "rev-vdW-DF2": 3.8, "RPBE": -4.1, "ωB97M-V on a cluster": 2.8}, "spread_in_decades": 2.0}, {"celsius": 300, "log10_per_second": {"r²SCAN+rVV10": 4.2, "CCSD(T) on a cluster": 2.5, "HSE06-D3(BJ)": 2.5, "rev-vdW-DF2": 3.4, "RPBE": -3.1, "ωB97M-V on a cluster": 2.6}, "spread_in_decades": 1.7}, {"celsius": 400, "log10_per_second": {"r²SCAN+rVV10": 3.8, "CCSD(T) on a cluster": 2.4, "HSE06-D3(BJ)": 2.4, "rev-vdW-DF2": 3.1, "RPBE": -2.4, "ωB97M-V on a cluster": 2.5}, "spread_in_decades": 1.4}]}, {"of": "From the adsorbed complex over saddle 1. The molecule can desorb instead, so this doesn't rank gases by how readily they react. Another stretch of the step rises by more than this barrier, so the whole step can be slower.", "rates": [{"celsius": 100, "log10_per_second": {"r²SCAN+rVV10": 7.6, "HSE06-D3(BJ)": 5.7, "rev-vdW-DF2": 7.4, "RPBE": 3.8}, "spread_in_decades": 1.9}, {"celsius": 200, "log10_per_second": {"r²SCAN+rVV10": 8.7, "HSE06-D3(BJ)": 7.2, "rev-vdW-DF2": 8.6, "RPBE": 5.7}, "spread_in_decades": 1.5}, {"celsius": 300, "log10_per_second": {"r²SCAN+rVV10": 9.4, "HSE06-D3(BJ)": 8.2, "rev-vdW-DF2": 9.4, "RPBE": 7.0}, "spread_in_decades": 1.2}, {"celsius": 400, "log10_per_second": {"r²SCAN+rVV10": 10.0, "HSE06-D3(BJ)": 8.9, "rev-vdW-DF2": 9.9, "RPBE": null}, "spread_in_decades": 1.1}]}, {"of": "Backwards from the path's end over saddle 1. The molecule can desorb instead, so this doesn't rank gases by how readily they react.", "rates": [{"celsius": 100, "log10_per_second": {"r²SCAN+rVV10": 2.7, "CCSD(T) on a cluster": 1.4, "HSE06-D3(BJ)": 1.6, "rev-vdW-DF2": 2.7, "RPBE": null, "ωB97M-V on a cluster": 1.7}, "spread_in_decades": 1.3}, {"celsius": 200, "log10_per_second": {"r²SCAN+rVV10": 4.9, "CCSD(T) on a cluster": 3.8, "HSE06-D3(BJ)": 4.0, "rev-vdW-DF2": 4.8, "RPBE": null, "ωB97M-V on a cluster": 4.1}, "spread_in_decades": 1.1}, {"celsius": 300, "log10_per_second": {"r²SCAN+rVV10": 6.3, "CCSD(T) on a cluster": 5.4, "HSE06-D3(BJ)": 5.5, "rev-vdW-DF2": 6.3, "RPBE": null, "ωB97M-V on a cluster": 5.6}, "spread_in_decades": 0.9}, {"celsius": 400, "log10_per_second": {"r²SCAN+rVV10": 7.3, "CCSD(T) on a cluster": 6.5, "HSE06-D3(BJ)": 6.6, "rev-vdW-DF2": 7.2, "RPBE": null, "ωB97M-V on a cluster": 6.7}, "spread_in_decades": 0.8}]}]}, "notes": ["Where two minima follow each other on the path, the saddle between them wasn't located. They can differ in conformation or in bonding.", "CCSD(T) on a cluster gave no energy for the adsorbed complex. That calculation wasn't run.", "ωB97M-V on a cluster gave no energy for the adsorbed complex. That calculation wasn't run.", "HSE06-D3(BJ)'s exact exchange is on VASP's coarser grid (PRECFOCK = Fast). "], "states": {"about": "All of these are r²SCAN+rVV10's, unless a key names another method. An atom's number is its place in the cell, and a bonded neighbour is any atom within about 1.3 times the sum of the covalent radii, which at a saddle can be a mere contact. Energies count from the surface before the step, with any arriving gas far away. An imaginary wavenumber is from DFT's curvature along a direction that the optimiser's model gave, so its size is roughly a lower limit. Stiff vibrations are the harmonic ones above 1300 cm⁻¹, of the atoms around the reacting bonds alone. A slab's gap and edges are those of the whole thin slab at its k-points, surface states and underside included, so they aren't the material's own. Where a molecule has no bound empty level, its LUMO is a state of its box. The dipole is the whole cell's, and is positive where its positive end is on top. Bader's charges are from VASP's smooth valence density, in basins that critic2 found, and in tests lay up to 0.23 e from those of our DFT code (about 6% of Si's, and 10% of H's). ", "in_order": [{"state": "the surface before the step", "is": "a minimum", "lengths_Å": {"H102–N117": 1.65, "O98–H102": 1.02, "Si112–N117": 1.75}, "bonded_neighbours_Å": {"O98": "H102 1.02, Si74 1.62", "H102": "O98 1.02", "Si112": "H114 1.48, H113 1.48, O105 1.63, N117 1.75", "N117": "C118 1.48, C116 1.49, Si112 1.75"}, "bader_charges_e": {"O98": -1.51, "H102": 0.65, "Si112": 2.89, "N117": -1.51}, "gap_eV": {"r²SCAN+rVV10": 5.19, "HSE06-D3(BJ)": 6.03}, "band_edges_from_the_vacuum_eV": {"r²SCAN+rVV10": {"highest_filled": -6.24, "lowest_empty": -1.05}, "HSE06-D3(BJ)": {"highest_filled": -6.91, "lowest_empty": -0.88}}, "dipole_e_Å": 0.4}, {"state": "the arriving gas", "is": "a molecule of H₂O₂", "lengths_Å": {"O130–H132": 0.97}, "stiff_vibrations_per_cm": [1327, 1430, 3727, 3729], "bonded_neighbours_Å": {"O130": "H132 0.97, O131 1.45", "H132": "O130 0.97"}, "bader_charges_e": {"O130": -0.61, "H132": 0.61}, "homo_lumo_gap_eV": {"r²SCAN+rVV10": 5.93, "HSE06-D3(BJ)": 7.35}}, {"state": "the adsorbed complex", "is": "a minimum off the path, the lowest that was found with the gas whole, which may lie at another site", "energy_eV": -0.78, "lengths_Å": {"O130–H132": 0.98, "O131–H104": 1.71, "H132–O106": 1.8}, "bonded_neighbours_Å": {"H104": "O100 0.99", "O106": "H109 0.97, Si82 1.64", "O130": "H132 0.98, O131 1.45", "O131": "H133 0.99, O130 1.45", "H132": "O130 0.98"}, "bader_charges_e": {"H104": 0.67, "O106": -1.45, "O130": -0.68, "O131": -0.67, "H132": 0.68, "sum over the atoms from the gas": -0.01}, "gap_eV": {"r²SCAN+rVV10": 5.16, "HSE06-D3(BJ)": 6.03}, "dipole_e_Å": 0.18}, {"state": "the path's start", "is": "a minimum", "energy_eV": -0.35, "lengths_Å": {"Si112–O130": 3.53, "H132–O98": 1.84, "H102–N117": 1.63, "O130–H132": 0.98, "O98–H102": 1.04, "Si112–N117": 1.77}}, {"state": "saddle 1", "is": "a saddle", "energy_eV": -0.33, "lengths_Å": {"Si112–O130": 3.53, "H132–O98": 1.74, "H102–N117": 1.39, "O130–H132": 0.99, "O98–H102": 1.15, "Si112–N117": 1.79}, "angles_deg": {"H132–O130–Si112": 63, "N117–Si112–O130": 64, "O130–H132–O98": 143, "H102–O98–H132": 81, "O98–H102–N117": 176, "Si112–N117–H102": 109}, "imaginary_wavenumber_per_cm": 395, "bonded_neighbours_Å": {"O98": "H102 1.15, Si74 1.61", "H102": "O98 1.15", "Si112": "H114 1.47, H113 1.48, O105 1.62, N117 1.79", "N117": "C118 1.50, C116 1.50, Si112 1.79", "O130": "H132 0.99, O131 1.47", "H132": "O130 0.99"}, "bader_charges_e": {"O98": -1.5, "H102": 0.6, "Si112": 2.88, "N117": -1.46, "O130": -0.72, "H132": 0.69}, "gap_eV": {"r²SCAN+rVV10": 5.05, "HSE06-D3(BJ)": 6.46}, "dipole_e_Å": 0.3}, {"state": "intermediate 1", "is": "a minimum", "energy_eV": -0.44, "lengths_Å": {"Si112–O130": 3.41, "H132–O98": 1.55, "H102–N117": 1.08, "O130–H132": 1.02, "O98–H102": 1.59, "Si112–N117": 1.84}}, {"state": "saddle 2", "is": "a saddle", "energy_eV": -0.35, "lengths_Å": {"Si112–O130": 3.25, "H132–O98": 1.2, "H102–N117": 1.03, "O130–H132": 1.2, "O98–H102": 2.1, "Si112–N117": 1.85}, "angles_deg": {"H132–O130–Si112": 88, "N117–Si112–O130": 62, "O130–H132–O98": 161, "H102–O98–H132": 59, "O98–H102–N117": 146, "Si112–N117–H102": 105}, "bonded_neighbours_Å": {"O98": "H132 1.20, Si74 1.58", "H102": "N117 1.03", "Si112": "H114 1.47, H113 1.47, O105 1.59, N117 1.85", "N117": "H102 1.03, C118 1.51, C116 1.51, Si112 1.85", "O130": "H132 1.20, O131 1.47", "H132": "O130 1.20, O98 1.20"}, "bader_charges_e": {"O98": -1.53, "H102": 0.53, "Si112": 2.88, "N117": -1.4, "O130": -0.66, "H132": 0.65}, "gap_eV": {"r²SCAN+rVV10": 4.83, "HSE06-D3(BJ)": 5.84}, "dipole_e_Å": 0.82}, {"state": "intermediate 2", "is": "a minimum", "energy_eV": -0.61, "lengths_Å": {"Si112–O130": 3.42, "H132–O98": 0.98, "H102–N117": 1.64, "O130–H132": 1.73, "O98–H102": 2.94, "Si112–N117": 1.75}, "other_bonds_since_the_reactants": "H102–O130 formed"}, {"state": "intermediate 3", "is": "a minimum", "energy_eV": -0.42, "lengths_Å": {"Si112–O130": 2.82, "H132–O98": 1.05, "H102–N117": 1.05, "O130–H132": 1.44, "O98–H102": 2.92, "Si112–N117": 1.84}}, {"state": "saddle 3", "is": "a saddle", "energy_eV": -0.41, "lengths_Å": {"Si112–O130": 2.5, "H132–O98": 1.03, "H102–N117": 1.05, "O130–H132": 1.48, "O98–H102": 3.01, "Si112–N117": 1.85}, "angles_deg": {"H132–O130–Si112": 110, "N117–Si112–O130": 75, "O130–H132–O98": 161, "H102–O98–H132": 50, "O98–H102–N117": 114, "Si112–N117–H102": 103}, "bonded_neighbours_Å": {"O98": "H132 1.03, Si74 1.60", "H102": "N117 1.05", "Si112": "H114 1.47, H113 1.48, O105 1.61, N117 1.85", "N117": "H102 1.05, C116 1.50, C118 1.51, Si112 1.85", "O130": "O131 1.48", "H132": "O98 1.03"}, "bader_charges_e": {"O98": -1.53, "H102": 0.53, "Si112": 2.88, "N117": -1.4, "O130": -0.64, "H132": 0.68}, "gap_eV": {"r²SCAN+rVV10": 4.94, "HSE06-D3(BJ)": 5.91}, "dipole_e_Å": 0.78}, {"state": "intermediate 4", "is": "a minimum", "energy_eV": -0.56, "lengths_Å": {"Si112–O130": 1.88, "H132–O98": 1.0, "H102–N117": 1.03, "O130–H132": 1.59, "O98–H102": 3.04, "Si112–N117": 1.92}}, {"state": "intermediate 5", "is": "a minimum", "energy_eV": -0.65, "lengths_Å": {"Si112–O130": 1.75, "H132–O98": 0.98, "H102–N117": 1.02, "O130–H132": 1.75, "O98–H102": 3.66, "Si112–N117": 2.14}}, {"state": "saddle 4", "is": "a saddle", "energy_eV": -0.4, "lengths_Å": {"Si112–O130": 1.71, "H132–O98": 0.97, "H102–N117": 1.02, "O130–H132": 1.78, "O98–H102": 4.36, "Si112–N117": 3.32}, "angles_deg": {"H132–O130–Si112": 100, "N117–Si112–O130": 96, "O130–H132–O98": 147, "H102–O98–H132": 85, "O98–H102–N117": 71, "Si112–N117–H102": 111}, "bonded_neighbours_Å": {"O98": "H132 0.97, Si74 1.62", "H102": "N117 1.02", "Si112": "H113 1.46, H114 1.47, O105 1.63, O130 1.71", "N117": "H102 1.02, C116 1.46, C118 1.46", "O130": "O131 1.47, Si112 1.71", "H132": "O98 0.97"}, "bader_charges_e": {"O98": -1.51, "H102": 0.36, "Si112": 2.9, "N117": -1.12, "O130": -0.84, "H132": 0.69}, "gap_eV": {"r²SCAN+rVV10": 3.46, "HSE06-D3(BJ)": 4.87}, "dipole_e_Å": 0.12}, {"state": "the path's end", "is": "a minimum", "energy_eV": -1.13, "lengths_Å": {"Si112–O130": 1.67, "H132–O98": 0.99, "H102–N117": 1.02, "O130–H132": 1.65, "O98–H102": 4.95, "Si112–N117": 4.59}, "bonded_neighbours_Å": {"O98": "H132 0.99, Si74 1.62", "H102": "N117 1.02", "Si112": "H113 1.47, H114 1.47, O105 1.62, O130 1.67", "N117": "H102 1.02, C116 1.48, C118 1.48", "O130": "O131 1.48, Si112 1.67", "H132": "O98 0.99"}, "bader_charges_e": {"O98": -1.51, "H102": 0.4, "Si112": 2.92, "N117": -1.14, "O130": -0.88, "H132": 0.7}, "gap_eV": {"r²SCAN+rVV10": 4.84, "HSE06-D3(BJ)": 5.91}, "dipole_e_Å": 0.22}, {"state": "the surface after the step", "is": "a minimum", "lengths_Å": {"Si112–O130": 1.68, "H132–O98": 0.98, "O130–H132": 1.8}, "stiff_vibrations_per_cm": [1440, 2268, 2271, 3469, 3496], "bonded_neighbours_Å": {"O98": "H132 0.98, Si74 1.62", "Si112": "H113 1.47, H114 1.47, O105 1.62, O130 1.68", "O130": "O131 1.47, Si112 1.68", "H132": "O98 0.98"}, "bader_charges_e": {"O98": -1.49, "Si112": 2.92, "O130": -0.85, "H132": 0.68}, "gap_eV": {"r²SCAN+rVV10": 5.67, "HSE06-D3(BJ)": 7.14}, "band_edges_from_the_vacuum_eV": {"r²SCAN+rVV10": {"highest_filled": -7.5, "lowest_empty": -1.83}, "HSE06-D3(BJ)": {"highest_filled": -8.51, "lowest_empty": -1.38}}, "dipole_e_Å": -0.11}, {"state": "the leaving gas", "is": "a molecule of C₄H₁₁N", "lengths_Å": {"H102–N117": 1.02}, "bonded_neighbours_Å": {"H102": "N117 1.02", "N117": "H102 1.02, C118 1.46, C116 1.46"}, "bader_charges_e": {"H102": 0.39, "N117": -1.15}, "homo_lumo_gap_eV": {"r²SCAN+rVV10": 5.14, "HSE06-D3(BJ)": 5.59}}]}, "structures": {"about": "Positions in Å of the reacting groups and the atoms that hold them, with the vacuum along +z. The slab is periodic in its plane, so two bonded atoms may be printed a cell apart. The minima and saddles are r²SCAN+rVV10's.", "the path's start": "Si74 1.21 10.62 12.46; O98 1.42 11.14 13.99; H102 2.06 10.70 14.68; O105 4.76 11.56 14.16; Si112 4.63 10.90 15.64; H113 5.68 9.88 15.81; H114 4.76 11.99 16.64; C115 1.49 8.20 15.81; C116 2.90 8.74 15.62; N117 3.03 10.20 15.89; C118 2.45 10.58 17.22; C119 3.12 9.90 18.40; H120 0.76 8.76 15.22; H121 1.17 8.21 16.85; H122 1.46 7.16 15.46; H123 3.60 8.17 16.24; H124 3.22 8.58 14.59; H125 2.55 11.66 17.31; H126 1.38 10.37 17.20; H127 3.00 8.81 18.37; H128 4.19 10.12 18.44; H129 2.67 10.25 19.33; O130 1.96 13.22 15.58; O131 0.63 12.78 15.99; H132 2.12 12.63 14.81; H133 0.43 12.12 15.29", "saddle 1": "Si74 1.21 10.62 12.49; O98 1.43 11.11 14.01; H102 2.13 10.67 14.80; O105 4.78 11.55 14.15; Si112 4.58 10.92 15.63; H113 5.60 9.88 15.87; H114 4.66 12.01 16.62; C115 1.49 8.15 15.77; C116 2.88 8.73 15.56; N117 2.95 10.20 15.82; C118 2.36 10.58 17.14; C119 3.05 9.91 18.33; H120 0.73 8.70 15.21; H121 1.20 8.14 16.83; H122 1.48 7.12 15.42; H123 3.61 8.20 16.17; H124 3.18 8.59 14.52; H125 2.43 11.66 17.23; H126 1.30 10.33 17.12; H127 2.96 8.82 18.30; H128 4.11 10.17 18.38; H129 2.58 10.25 19.26; O130 1.86 13.17 15.54; O131 0.51 12.76 15.93; H132 1.99 12.59 14.75; H133 0.36 12.04 15.27", "saddle 2": "Si74 1.17 10.65 12.45; O98 1.29 11.19 13.93; H102 2.49 11.01 15.65; O105 4.82 11.58 14.16; Si112 4.82 11.17 15.70; H113 5.79 10.10 15.97; H114 4.96 12.32 16.61; C115 1.63 8.47 15.91; C116 3.01 9.03 15.62; N117 3.19 10.43 16.15; C118 2.89 10.60 17.61; C119 3.82 9.80 18.50; H120 0.86 9.16 15.55; H121 1.47 8.27 16.97; H122 1.52 7.53 15.37; H123 3.80 8.41 16.03; H124 3.17 9.10 14.55; H125 2.97 11.67 17.81; H126 1.85 10.33 17.76; H127 3.72 8.72 18.33; H128 4.87 10.07 18.37; H129 3.55 9.99 19.54; O130 2.15 12.96 15.24; O131 1.12 12.63 16.24; H132 1.80 12.16 14.43; H133 0.41 12.29 15.67", "saddle 3": "Si74 1.14 10.62 12.38; O98 1.11 11.19 13.88; H102 2.55 11.28 16.53; O105 4.85 11.71 14.24; Si112 4.69 11.86 15.84; H113 5.92 11.22 16.38; H114 4.57 13.17 16.50; C115 1.94 8.75 16.10; C116 3.20 9.49 15.71; N117 3.43 10.71 16.55; C118 3.68 10.43 18.00; C119 4.66 9.30 18.27; H120 1.06 9.39 16.01; H121 1.99 8.34 17.12; H122 1.80 7.91 15.42; H123 4.09 8.86 15.76; H124 3.12 9.83 14.68; H125 4.05 11.37 18.44; H126 2.71 10.23 18.46; H127 4.25 8.33 17.97; H128 5.61 9.45 17.76; H129 4.85 9.26 19.35; O130 2.50 12.82 15.13; O131 1.57 12.61 16.26; H132 1.80 11.86 14.24; H133 0.77 12.31 15.80", "saddle 4": "Si74 1.12 10.59 12.33; O98 0.99 11.26 13.80; H102 1.40 9.70 17.85; O105 4.97 11.72 14.30; Si112 3.89 11.21 15.41; H113 3.24 9.99 14.94; H114 4.52 11.15 16.73; C115 0.32 7.31 16.82; C116 1.18 8.44 16.26; N117 2.01 9.17 17.23; C118 2.89 8.34 18.04; C119 3.93 7.61 17.20; H120 -0.33 7.67 17.62; H121 0.93 6.50 17.22; H122 -0.31 6.89 16.03; H123 1.84 8.05 15.47; H124 0.54 9.18 15.76; H125 3.40 9.01 18.74; H126 2.35 7.61 18.66; H127 3.47 6.87 16.54; H128 4.49 8.30 16.57; H129 4.63 7.08 17.85; O130 2.76 12.49 15.35; O131 1.78 12.19 16.41; H132 1.68 11.90 14.06; H133 1.18 11.58 15.93", "the path's end": "Si74 1.16 10.66 12.37; O98 1.23 11.47 13.77; H102 0.39 8.71 17.79; O105 4.96 11.56 14.20; Si112 4.54 11.17 15.72; H113 5.39 10.07 16.20; H114 4.60 12.36 16.57; C115 -1.16 8.12 15.69; C116 0.17 8.86 15.77; N117 0.98 8.56 16.97; C118 1.53 7.19 17.04; C119 2.60 6.95 16.00; H120 -1.80 8.37 16.54; H121 -1.03 7.04 15.67; H122 -1.69 8.41 14.78; H123 0.78 8.63 14.89; H124 0.00 9.94 15.76; H125 1.95 7.08 18.04; H126 0.73 6.43 16.94; H127 2.19 6.92 14.99; H128 3.36 7.74 16.03; H129 3.09 5.99 16.17; O130 2.96 10.65 15.57; O131 2.64 10.56 17.01; H132 1.81 11.14 14.50; H133 2.05 9.69 17.01"}, "notes_on_the_results": {"doubts": ["The path's start lies 0.43 eV above the adsorbed complex. No path up to it was converged, so a higher saddle may lie there. Or a much easier way may start from that complex.", "By intermediate 2, H102–O130 formed too. The equation doesn't show that, and the energies include it."]}, "run_times": ["search for the lowest product with the learned potential PET-MAD and D3(BJ), 2 runs (133 to 145 atoms): 370 to 1,107 s each on 16 vCPUs (AMD EPYC, Intel Xeon).", "first guesses at the step's saddles with the learned potential PET-MAD and D3(BJ), 2 runs (133 to 145 atoms): 713 to 789 s each on 16 vCPUs (AMD EPYC).", "relaxations with a learned potential, and not DFT, 3 runs (117 to 133 atoms): 19 to 60 s each on one shared H100.", "checks of the proposed structures with the learned potential PET-MAD and D3(BJ), 3 runs (133 to 145 atoms): 65 to 333 s each on 8 vCPUs (AMD EPYC, Intel Xeon).", "search for the step's paths with the learned potential PET-MAD and D3(BJ) (133 atoms): 6,113 s on 16 vCPUs (AMD EPYC).", "searches for saddles and their ends with a learned potential, and not DFT, 3 runs (133 atoms): 42 to 330 s each on one shared H100.", "single points of a molecule or a capped cluster in HSE06-D3(BJ), ωB97M-V, r²SCAN+rVV10, in a triple-zeta basis, in PySCF, 4 runs (4 to 26 atoms): 15 to 184 s each on 8 vCPUs (AMD EPYC).", "CCSD(T) of a molecule or a capped cluster in a triple-zeta basis, with MP2 in a quadruple-zeta one, in PySCF (26 atoms): 947 s on 16 vCPUs (AMD EPYC).", "CCSD(T) of a molecule or a capped cluster in a triple-zeta basis, with MP2 in a quadruple-zeta one, in PySCF, 3 runs (4 to 16 atoms): 10 to 169 s each on 8 vCPUs (AMD EPYC).", "single points of a molecule or a capped cluster in HSE06-D3(BJ), ωB97M-V, r²SCAN+rVV10, in a triple-zeta basis, in PySCF, 5 runs (30 atoms): 191 to 567 s each on 16 vCPUs (AMD EPYC, Intel Xeon).", "CCSD(T) of a molecule or a capped cluster in a triple-zeta basis, with MP2 in a quadruple-zeta one, in PySCF, in which at least one calculation stopped for want of memory, 5 runs (30 atoms): 90 to 94 s each on 16 vCPUs (AMD EPYC, Intel Xeon).", "CCSD(T) of a molecule or a capped cluster in a triple-zeta basis, with MP2 in a quadruple-zeta one, in PySCF, 5 runs (30 atoms): 1,539 to 2,529 s each on 32 vCPUs (AMD EPYC, Intel Xeon)."]}